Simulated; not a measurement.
{"formula": "Ge", "space_group": "P6_3/mmc", "property": "point defect", "of": {"defect": "P on Ge's site", "site": ["Ge", "4f", "1/3", "2/3", 0.1559]}, "method": {"name": "HSE06 supercell at one k-point, with the atoms held where r²SCAN left them after a search in PBEsol, and corrected for its size", "program": "VASP 6.6.1, with our DFT code for the band gap and the permittivities, and pydefect 0.10.1 for the correction", "known_error": "Twenty donors' levels were 0.13 eV from measured ones on average, but the eight deeper than 0.1 eV were 0.3 off and the worst 1.2."}, "notes": ["Only the nearest neighbours are listed, so longer bonds may be left out.", "A shallow level's depth isn't the hybrid's own, since the model takes its mass and permittivity from the study in r²SCAN."], "caution": "Some of these results are doubtful; see the notes after them.", "structure": {"cell": {"a": 4.004, "c": 13.144}, "sites": [["Ge", "4e", 0, 0, 0.0932], ["Ge", "4f", "1/3", "2/3", 0.1559]], "relaxed_in": "r²SCAN", "starting_structure": "a calculated one from the Materials Project"}, "values": {"host_band_gap_eV": 0.57, "stable_charges": [1, 0], "transition_levels": [{"charges": "+1/0", "above_valence_band_eV": 0.57, "below_conduction_band_eV": 0.0, "kind": "shallow donor"}]}, "measured": ["Measured on Ge (diamond, Fd-3m): defect level below the conduction band 0.013 eV (for P, shallow donor).", "Measured on Ge (diamond, Fd-3m): defect level below the conduction band 0.012 eV (for P, donor).", "Measured on Ge (Fd-3m): defect level below the conduction band 12 meV, or 0.012 eV (for P, donor ground state).", "Measured on Ge (phase not stated): defect level below the conduction band 0.012 eV (for P, 50 to 200 K, donor, electrical measurement).", "Measured on Ge (Fd-3m): defect level below the conduction band 12.89 meV (for P, donor, ground state 1S (lowest valley-orbit level)).", "Measured on Ge (Fd-3m): defect level below the conduction band 0.0126 eV (for P, donor)."], "ground_state": {"method": "r²SCAN", "program": "our DFT code", "energy_above_hull_meV_per_atom": 8, "magnetic_order": "none"}, "notes_on_the_results": {"notes": ["Charges from +1 to −1 were calculated, in a supercell of 56 atoms whose images lie 10.6 Å apart. There, at one mean-value k-point, away from Γ, VASP relaxed ten defect structures with PBEsol, and then, with r²SCAN, the best at each charge that the defect held. A relaxation stops, often at its first step in the second functional, once it is predicted to gain under 4 meV more in the first or 8 meV in the second, and that gain is counted. One that runs out of steps may have up to 50 meV left. The size correction (after Kumagai and Oba) uses a static permittivity of 14.6 to 15.7 by axis, from our DFT code's perturbation theory with r²SCAN. That functional gives this crystal a direct gap of only 0.27 eV, so the permittivity is a rough one, from a coarse k-mesh that avoids the points of high symmetry. Of two sites it is on the one that is lowest at a charge of +1, by 0.00 eV in PBEsol. Its other charges were started only there, and on another site its levels may differ.", "VASP then ran HSE06 on two of the defect's structures and on the perfect cell, with the atoms held. Those are the states that were stable in r²SCAN or might become so, and the hybrid hasn't tested any other charge. The valence-band top is the perfect cell's highest level, moved by r²SCAN's step from its k-point to the true top, and the gap of 0.6 eV is HSE06's by our DFT code.", "As the Fermi level rises through the gap, the defect's charge goes from +1 to 0. (+1/0) is shallow: no deeper state of its electron was found, and a hydrogen-like model with a calculated band mass of 0.13 free-electron masses binds it by under 0.01 eV. No negative state was found to be stable in the gap.", "Counting from the valence-band top, the study from r²SCAN's energies, in the same gap, has (+1/0) shallow, under 0.01 eV from the conduction-band bottom by a hydrogen-like model.", "At a charge of +1, it has 4 Ge at 2.40 to 2.44 Å, where Ge had 4 Ge at 2.46 Å.", "In HSE06 some of the charge is in a band at a charge of 0, so that state is left out.", "At a charge of −1 the extra electrons spread widely from each of the search's usual starting structures that settled in PBEsol, whose conduction band lies too low. So three distorted starting structures were relaxed again at a k-point where that band lies 0.62 eV higher. The lowest structure that kept those electrons localised was relaxed in r²SCAN at the usual k-point, and kept them there too.", "These further numbers aren't settled. A state at a charge of 0 isn't counted, since some of the charge is in a band. If it is counted, then by HSE06's own states, at +1 and 0, (+1/0) lies 0.11 eV inside the conduction band. The energy of so spread an electron depends on the cell. At its one k-point, the perfect crystal's lowest empty level lies 0.41 eV above the conduction-band bottom, and the electron gains up to 0.10 eV by exchange with itself.", "The remaining notes are on the crystal's structure and ground state.", "Another structure of this formula, a measured one (COD 9011999) in space group Fd-3m, lies 7 meV per atom below the crystal.", "In r²SCAN, a gap as narrow as this crystal's is often half the real one, or less."]}, "run_times": {"this_property": ["Our DFT code, r²SCAN single point (8 atoms, 72 k-points): 5 s on 4 vCPUs (AMD EPYC).", "Our DFT code, HSE06 single point with band energies, 2 runs (8 atoms, 98 k-points): 35 s (bands at 1 k-point) and 49 s (bands at 3 k-points) on 16 vCPUs (AMD EPYC).", "Our DFT code, r²SCAN single point with band energies (8 atoms, 147 k-points, bands at 4 k-points): 6 s on 4 vCPUs (AMD EPYC).", "Our DFT code, r²SCAN DFPT permittivity and Born charges with their ground state (8 atoms, 72 k-points): 4.7 min on 4 vCPUs (AMD EPYC).", "Our DFT code, r²SCAN DFPT Γ-point phonons with their ground state (8 atoms, 72 k-points): 3.4 min on 16 vCPUs (AMD EPYC).", "pydefect, finite-size charge corrections, 11 runs: 2 to 3 s each on 4 vCPUs, summing to 28 s.", "Its runs, timed or not, include those on the perfect crystal, and the semilocal search for the defect's structures."]}}